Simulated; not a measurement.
{"formula": "EuNiGe2", "space_group": "Cmcm", "property": "orbital make-up of the electronic states", "method": {"name": "r²SCAN, with Löwdin's projections of the states", "program": "our DFT code", "known_error": "In our tests on 61 crystals, our DFT code and VASP agreed within 0.05 eV on a centre and 1 point on a share nine times in ten, but another choice of orbitals often changes a share by 10 to 60% of itself, and typically moves a centre by 0.1 eV, or by 0.3 for an early metal's d and 0.7 for a metal's p."}, "notes": ["Our DFT code projects the states on free atoms' orbitals, made orthogonal by Löwdin's method, and our own script averages over energy, so counts and shares are approximate.", "A shell's centre is the mean energy of the middle 80% of its filled states, over all its element's atoms, and its marks are the means around their 10% and 90% points. Its count includes its share of the bonds, so a formally empty shell has one too.", "Energies are from the Fermi level, and states are counted down to −12 eV, or −17 for Eu 5d, Ge 4s and Ge 4p. A shell may have gaps between its marks, so its centre is a mean and needn't be a level. Weight in a distant band can pull a mark far out, and the centre too.", "Densities of states are of both spins, and are converged to about 5%, except beside narrow peaks and in dips. Those at the Fermi level are averaged over about 0.1 eV, so beside a steep edge they take in its tail.", "The rest of the states lies in shells that aren't named, such as most elements' outer s, or in no orbital, as between the atoms. Most metals' empty p shells aren't projected on, so their neighbours' counts and shares take in part of that weight.", "The d shell of Eu is wide enough to take in part of the neighbours' states, so its weight in the filled states and at the Fermi level can be too high.", "These states are calculated without spin–orbit coupling, which would split Eu 4f.", "The remaining notes are on the crystal's structure and ground state.", "r²SCAN puts Eu's filled 4f levels too high, which narrows the gap of a compound of divalent Eu or closes it, and its volume can be 5% too small. It also binds trivalent Eu too weakly, by about 0.6 eV for each Eu atom beyond its usual error, in our test against measurement.", "r²SCAN can choose the wrong magnetic order in a metal."], "values": {"filled_shells": {"Eu 5d": {"electrons_per_atom": 1.9, "centre_eV": -3.32, "lower_mark_eV": -9.5, "upper_mark_eV": -0.5}, "Eu 4f": {"electrons_per_atom": 6.8, "centre_eV": -0.4, "lower_mark_eV": -0.6, "upper_mark_eV": -0.2}, "Ni 3d": {"electrons_per_atom": 8.9, "centre_eV": -2.19, "lower_mark_eV": -3.5, "upper_mark_eV": -1.1}, "Ge 4s": {"electrons_per_atom": 1.3, "centre_eV": -8.83, "lower_mark_eV": -10.9, "upper_mark_eV": -4.5}, "Ge 4p": {"electrons_per_atom": 2.8, "centre_eV": -3.07, "lower_mark_eV": -6.8, "upper_mark_eV": -0.8}}, "states_at_the_fermi_level_per_eV_per_atom": 0.63, "mean_states_per_eV_per_atom_in_ranges_from_the_fermi_level": {"−1.5 to 0 eV": 1.72, "−0.3 to 0 eV": 1.51, "0 to 0.3 eV": 0.52, "0 to 1.5 eV": 0.37}, "shares_at_the_fermi_level_percent": {"Eu 4f": 37, "Ge 4p": 22, "Ni 3d": 19, "Eu 5d": 15, "Ge 4s": 4, "the rest": 3}, "states_at_the_fermi_level_per_eV_per_atom_of_its_element": {"Eu 5d": 0.39, "Eu 4f": 0.93, "Ni 3d": 0.47, "Ge 4s": 0.053, "Ge 4p": 0.27}}, "structure": {"cell": {"a": 4.279, "b": 16.82, "c": 4.162}, "sites": [["Eu", "4c", 0, 0.1082, 0.25], ["Ni", "4c", 0, 0.318, 0.25], ["Ge", "4c", 0, 0.4564, 0.25], ["Ge", "4c", 0, 0.75, 0.25]], "relaxed_in": "r²SCAN", "starting_structure": "a calculated one from the Materials Project"}, "ground_state": {"method": "r²SCAN", "program": "our DFT code", "energy_above_hull_meV_per_atom": 0, "magnetic_order": "antiferromagnetic"}, "notes_on_the_results": {"notes": ["Within 1.5 eV of the Fermi level the density of states, per eV and atom and averaged over about 0.1 eV, is highest (5.15) at −0.40 eV. It stays above half of that from −0.58 to −0.23 eV. Within 1.5 eV of the Fermi level it is lowest (0.25) at +1.25 eV."]}, "run_times": {"this_property": ["Our DFT code, r²SCAN single point with density of states (16 atoms, 180 k-points, 968-point k-mesh for the density of states, spin-polarised): 5.9 min on 16 vCPUs (AMD EPYC)."]}}